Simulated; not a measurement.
{"formula": "MoCoNi2", "space_group": "Cmcm", "property": "altermagnetism and spin splitting", "method": {"name": "r²SCAN", "program": "dft", "known_error": "Its classing of a given order agreed with a second analysis for all 137 antiferromagnets in our tests, so it is as sure as the calculated order and structure."}, "notes": ["In the calculated order, spins are opposed in all of the Co–Co pairs at 3.57 Å and in none at 3.64 Å. The real crystal's pattern can be another.", "The remaining notes are on the crystal's structure and ground state.", "r²SCAN puts the magnetic metals Cr, Fe and Co too low in energy beside many of their compounds, so one that has been made can seem unstable, most of all where that element is among its competing phases.", "r²SCAN can give a metal moments that are too large, or that the real one lacks, and can choose the wrong order."], "values": {"is_altermagnet": false, "largest_spin_moment_within_a_sphere_μB": 1.42}, "structure": {"cell": {"a": 5.007, "b": 8.899, "c": 4.163}, "sites": [["Mo", "4c", 0, 0.173, 0.25], ["Co", "4c", 0, 0.6679, 0.25], ["Ni", "8g", 0.2469, 0.4222, 0.25]], "relaxed_in": "r²SCAN", "starting_structure": "a calculated one from the Alexandria database"}, "ground_state": {"method": "r²SCAN", "program": "dft", "energy_above_hull_meV_per_atom": 71, "magnetic_order": "antiferromagnetic"}, "notes_on_the_results": {"notes": ["It isn't an altermagnet, since a translation takes one spin's atoms to the other's, which makes the two spins' bands the same at every k-point. None of the orders that were searched is one."]}}